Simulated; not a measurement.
{"formula": "SrCa2Bi2", "space_group": "P-3m1", "property": "effective masses", "method": {"name": "r²SCAN+rVV10 without spin–orbit coupling or phonons, as the bare bands' conductivity masses, averaged over each edge's carriers at 300 K", "program": "The DFT code and BoltzTraP2 26.3.1", "known_error": "Without spin–orbit coupling, masses in compounds of Tl, Pb, Bi, Po or At can be far off, and in our tests on two lead chalcogenides were about four times the measured ones or more."}, "notes": ["A carrier's mass is the harmonic mean over directions.", "The distance to the next band is the least at one k-point, among the states within 0.1 eV of the edge.", "Spin–orbit coupling on its heavy atoms can change the masses markedly.", "The remaining notes are on the crystal's structure and ground state.", "Without spin–orbit coupling, the gap in r²SCAN+rVV10 of a compound of Pb, Bi or Po can be far wider than the real one, as it is in PbTe and Bi₂Te₃.", "With spin–orbit coupling a gap in r²SCAN+rVV10 is usually too narrow, so it needn't be nearer the real one than the gap without."], "caution": "Some of these results are doubtful; see the notes after them.", "structure": {"cell": {"a": 5.196, "c": 8.036}, "sites": [["Sr", "1a", 0, 0, 0], ["Ca", "2d", "1/3", "2/3", 0.3542], ["Bi", "2d", "1/3", "2/3", 0.765]], "relaxed_in": "r²SCAN+rVV10", "starting_structure": "a calculated one from the Alexandria database"}, "values": {"electron_mass_mₑ": 0.66, "electron_masses_by_direction_mₑ": {"in the ab plane": 0.55, "along c": 1.1}, "electron_density_of_states_mass_mₑ": 1.5, "effective_density_of_conduction_states_at_300_K_per_cm3": 4.7e+19, "conduction_bottom_at": "M", "distance_to_the_next_conduction_band_eV": 0.66, "hole_mass_mₑ": 0.51, "hole_masses_by_direction_mₑ": {"in the ab plane": 1.9, "along c": 0.21}, "hole_density_of_states_mass_mₑ": 0.9, "effective_density_of_valence_states_at_300_K_per_cm3": 2.1e+19, "valence_top_at": "Γ", "distance_to_the_next_valence_band_eV": 0.36}, "ground_state": {"method": "r²SCAN+rVV10", "program": "dft", "energy_above_hull_meV_per_atom": 0, "magnetic_order": "none"}, "notes_on_the_results": {"notes": ["HSE06 puts the conduction bottom at Γ, so the electrons' masses may differ from these."]}, "run_times": {"this_property": ["r²SCAN+rVV10 single point with band energies, 2 runs (5 atoms, 75 k-points): 5 s (bands at 40 k-points) and 10 s (bands at 114 k-points) on 4 vCPUs (AMD EPYC).", "r²SCAN+rVV10 single point with band energies, 4 runs (5 atoms, 75 k-points): from 6 s (bands at 254 k-points) to 9 s (bands at 320 k-points) on 16 vCPUs (AMD EPYC), summing to 30 s.", "BoltzTraP2, band interpolation and Boltzmann transport (5 atoms, 4 bands, 591 irreducible k-points): 25 s on 4 vCPUs (Intel Xeon).", "Together these used 11 vCPU-minutes."]}}